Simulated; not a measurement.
{"material": "amorphous Mg₀.₆Al₀.₄O₀.₈₇N₀.₂₂ on 4H-SiC", "family": "amorphous insulators on GaN and silicon carbide", "design": {"channel": "4H-SiC", "host": "Mg", "guest": "Al", "share": 0.4, "nitrogen": 0.2}, "what": "one periodic stack of amorphous Mg₀.₆Al₀.₄O₀.₈₇N₀.₂₂ and 4H-SiC(0001), with two interfaces", "formula": "Al24Mg36C120H24N16O60Si120", "method": "Quenched from the melt with the learned potential PET-MAD, and partly relaxed in r²SCAN with the channel's inner planes held. The barriers use this stack's line-up, HSE06 edges for the channel, and dielectric-dependent PBE0 edges for the vibrating glass. The channel is two mirrored halves, whose backs are capped with hydrogen and face each other across a gap.", "check_against_measurements": {"summary": "Barriers for holes were compared with 18 photoemission values from three groups, mostly of simple oxides on GaN. A change of insulator within one group's values was 0.63 eV off, against 1.03 eV for predicting no change, but among the metal oxides alone it was hardly better than predicting no change. Barriers for electrons failed the same check (1.6 eV off, no better than no change), and oxynitrides, the interface's own dipole and the other properties are unchecked.", "properties": {"barrier for holes": {"bar": "missed, with an error in a change of 0.63 eV, where 0.5 was allowed and predicting no change gives 1.03", "least_change_taken_as_resolved": "0.65 eV"}}, "failed": {"barrier for electrons": "an error in a change of 1.63 eV, against a bar of 0.50 and 1.60 for predicting no change"}}, "known_limit": "Against 12 measured cases on GaN and SiC, ten of this method's conduction edges were within about 0.8 eV, as often high as low. MgO's was about 3 eV too low, and that of an oxide of Al and Ti 1.5 eV too high. So a change in the barrier for electrons between insulators was no better than predicting none.", "caveats": ["By our own rule, a cell is partly crystallised if its cations' strongest Bragg peak is over half a perfect crystal's. Glassy ones have 0.15 to 0.4 of it, and some lie between.", "The hybrid's gaps of these glasses can miss those of real films by about 2 eV either way. Silica's is 9.9 eV against a measured 8.9 (Afanas'ev and Stesmans, 2000), and MgO's barriers on GaN are 2.3 eV for holes and 0.1 for electrons, against a measured 1.2 and 2.8 (Supardan and colleagues, 2019)."], "why_null": "On GaN, this method put the conduction edge about 3 eV too low for MgO, and 1.5 eV too high for an oxide of Al and Ti, so it gives no barrier for electrons for insulators like those.", "quench_ps": 13.8, "partly_crystallised": false, "strongest_bragg_peak_of_the_cations": 0.212, "barriers_ev": {"electrons": null, "holes": 1.692}, "r2scan_gap_at_one_k_point_ev": 1.552, "largest_force_left_ev_angstrom": 0.039, "structure_from_learned_potential": {"lattice_angstrom": [[9.228, 5.328, 0.0], [-9.228, 5.328, 0.0], [0.0, 0.0, 45.351]], "sites_fractional": [["Si", 0.9958, 0.5033, 0.6044], ["Si", 0.164, 0.8401, 0.6032], ["Si", 0.9992, 0.0039, 0.6043], ["Si", 0.1634, 0.3382, 0.6057], ["Si", 0.3309, 0.6734, 0.6039], ["Si", 0.3297, 0.1712, 0.6049], ["Si", 0.4992, 0.506, 0.6051], ["Si", 0.6629, 0.8385, 0.6036], ["Si", 0.4983, 0.0079, 0.6038], ["Si", 0.6636, 0.3409, 0.6049], ["Si", 0.8268, 0.6708, 0.6052], ["Si", 0.8327, 0.1739, 0.6049], ["C", 0.1632, 0.6709, 0.5907], ["C", 0.3314, 0.0061, 0.5902], ["C", 0.1647, 0.172, 0.5912], ["C", 0.3309, 0.504, 0.5916], ["C", 0.4969, 0.8393, 0.5901], ["C", 0.4962, 0.3374, 0.5912], ["C", 0.6617, 0.6707, 0.59], ["C", 0.8329, 0.0058, 0.5912], ["C", 0.6663, 0.1734, 0.591], ["C", 0.8307, 0.5039, 0.5906], ["C", 0.9967, 0.8373, 0.5903], ["C", 0.9991, 0.338, 0.5909], ["Si", 0.1658, 0.6672, 0.5487], ["Si", 0.3331, 0.0012, 0.5486], ["Si", 0.1664, 0.1677, 0.549], ["Si", 0.333, 0.5005, 0.5492], ["Si", 0.4994, 0.8341, 0.5486], ["Si", 0.4994, 0.3341, 0.549], ["Si", 0.6656, 0.667, 0.5488], ["Si", 0.8335, 0.001, 0.549], ["Si", 0.6669, 0.1681, 0.549], ["Si", 0.8328, 0.5005, 0.549], ["Si", 0.9991, 0.8338, 0.5488], ["Si", 0.9998, 0.334, 0.5489], ["C", 0.1667, 0.5, 0.535], ["C", 0.3333, 0.8333, 0.535], ["C", 0.1667, 1.0, 0.535], ["C", 0.3333, 0.3333, 0.535], ["C", 0.5, 0.6667, 0.535], ["C", 0.5, 0.1667, 0.535], ["C", 0.6667, 0.5, 0.535], ["C", 0.8333, 0.8333, 0.535], ["C", 0.6667, 1.0, 0.535], ["C", 0.8333, 0.3333, 0.535], ["C", 0.0, 0.6667, 0.535], ["C", 0.0, 0.1667, 0.535], ["Si", 0.1667, 0.5, 0.4932], ["Si", 0.3333, 0.8333, 0.4932], ["Si", 0.1667, 1.0, 0.4932], ["Si", 0.3333, 0.3333, 0.4932], ["Si", 0.5, 0.6667, 0.4932], ["Si", 0.5, 0.1667, 0.4932], ["Si", 0.6667, 0.5, 0.4932], ["Si", 0.8333, 0.8333, 0.4932], ["Si", 0.6667, 1.0, 0.4932], ["Si", 0.8333, 0.3333, 0.4932], ["Si", 0.0, 0.6667, 0.4932], ["Si", 0.0, 0.1667, 0.4932], ["C", 0.1667, 0.6667, 0.4793], ["C", 0.3333, 0.0, 0.4793], ["C", 0.1667, 0.1667, 0.4793], ["C", 0.3333, 0.5, 0.4793], ["C", 0.5, 0.8333, 0.4793], ["C", 0.5, 0.3333, 0.4793], ["C", 0.6667, 0.6667, 0.4793], ["C", 0.8333, 0.0, 0.4793], ["C", 0.6667, 0.1667, 0.4793], ["C", 0.8333, 0.5, 0.4793], ["C", 0.0, 0.8333, 0.4793], ["C", 0.0, 0.3333, 0.4793], ["Si", 0.1667, 0.6667, 0.4377], ["Si", 0.3333, 0.0, 0.4377], ["Si", 0.1667, 0.1667, 0.4377], ["Si", 0.3333, 0.5, 0.4377], ["Si", 0.5, 0.8333, 0.4377], ["Si", 0.5, 0.3333, 0.4377], ["Si", 0.6667, 0.6667, 0.4377], ["Si", 0.8333, 0.0, 0.4377], ["Si", 0.6667, 0.1667, 0.4377], ["Si", 0.8333, 0.5, 0.4377], ["Si", 0.0, 0.8333, 0.4377], ["Si", 0.0, 0.3333, 0.4377], ["C", 1.0, 0.5, 0.424], ["C", 0.1667, 0.8333, 0.424], ["C", 0.0, 0.0, 0.424], ["C", 0.1667, 0.3333, 0.424], ["C", 0.3333, 0.6667, 0.424], ["C", 0.3333, 0.1667, 0.424], ["C", 0.5, 0.5, 0.424], ["C", 0.6667, 0.8333, 0.424], ["C", 0.5, 1.0, 0.424], ["C", 0.6667, 0.3333, 0.424], ["C", 0.8333, 0.6667, 0.424], ["C", 0.8333, 0.1667, 0.424], ["Si", 1.0, 0.5, 0.3822], ["Si", 0.1667, 0.8333, 0.3822], ["Si", 0.0, 0.0, 0.3822], ["Si", 0.1667, 0.3333, 0.3822], ["Si", 0.3333, 0.6667, 0.3822], ["Si", 0.3333, 0.1667, 0.3822], ["Si", 0.5, 0.5, 0.3822], ["Si", 0.6667, 0.8333, 0.3822], ["Si", 0.5, 1.0, 0.3822], ["Si", 0.6667, 0.3333, 0.3822], ["Si", 0.8333, 0.6667, 0.3822], ["Si", 0.8333, 0.1667, 0.3822], ["C", 0.1667, 0.6667, 0.3683], ["C", 0.3333, 0.0, 0.3683], ["C", 0.1667, 0.1667, 0.3683], ["C", 0.3333, 0.5, 0.3683], ["C", 0.5, 0.8333, 0.3683], ["C", 0.5, 0.3333, 0.3683], ["C", 0.6667, 0.6667, 0.3683], ["C", 0.8333, 0.0, 0.3683], ["C", 0.6667, 0.1667, 0.3683], ["C", 0.8333, 0.5, 0.3683], ["C", 0.0, 0.8333, 0.3683], ["C", 0.0, 0.3333, 0.3683], ["H", 0.1667, 0.6667, 0.3447], ["H", 0.3333, 0.0, 0.3447], ["H", 0.1667, 0.1667, 0.3447], ["H", 0.3333, 0.5, 0.3447], ["H", 0.5, 0.8333, 0.3447], ["H", 0.5, 0.3333, 0.3447], ["H", 0.6667, 0.6667, 0.3447], ["H", 0.8333, 0.0, 0.3447], ["H", 0.6667, 0.1667, 0.3447], ["H", 0.8333, 0.5, 0.3447], ["H", 0.0, 0.8333, 0.3447], ["H", 0.0, 0.3333, 0.3447], ["Si", 0.0002, 0.4976, 0.9999], ["Si", 0.1612, 0.8294, 0.9995], ["Si", 0.0026, 0.0011, 0.9985], ["Si", 0.1696, 0.337, 0.995], ["Si", 0.3369, 0.6654, 0.9972], ["Si", 0.3305, 0.1642, 0.0083], ["Si", 0.5011, 0.4958, 0.002], ["Si", 0.6675, 0.8318, 0.998], ["Si", 0.4967, 0.9969, 0.0008], ["Si", 0.6675, 0.33, 0.0015], ["Si", 0.8342, 0.6677, 0.9999], ["Si", 0.8344, 0.1642, 0.9997], ["C", 0.169, 0.6661, 0.0125], ["C", 0.3294, 0.9961, 0.0142], ["C", 0.1675, 0.1718, 0.0132], ["C", 0.3334, 0.4986, 0.0128], ["C", 0.5, 0.8317, 0.013], ["C", 0.501, 0.3293, 0.0152], ["C", 0.6658, 0.6652, 0.0138], ["C", 0.8335, 0.9978, 0.0132], ["C", 0.6661, 0.1633, 0.014], ["C", 0.833, 0.4977, 0.0141], ["C", 0.0009, 0.8342, 0.0145], ["C", 0.0027, 0.3317, 0.0127], ["Si", 0.1671, 0.6664, 0.0548], ["Si", 0.3321, 0.9983, 0.0566], ["Si", 0.1657, 0.1682, 0.0558], ["Si", 0.3324, 0.5001, 0.0548], ["Si", 0.5003, 0.8325, 0.0549], ["Si", 0.5007, 0.3334, 0.057], ["Si", 0.6668, 0.6675, 0.0553], ["Si", 0.8328, 0.9989, 0.0549], ["Si", 0.6674, 0.166, 0.0556], ["Si", 0.8339, 0.4999, 0.0555], ["Si", 0.9998, 0.8332, 0.0554], ["Si", 0.0013, 0.3332, 0.0547], ["C", 0.1667, 0.5, 0.0693], ["C", 0.3333, 0.8333, 0.0693], ["C", 0.1667, 1.0, 0.0693], ["C", 0.3333, 0.3333, 0.0693], ["C", 0.5, 0.6667, 0.0693], ["C", 0.5, 0.1667, 0.0693], ["C", 0.6667, 0.5, 0.0693], ["C", 0.8333, 0.8333, 0.0693], ["C", 0.6667, 1.0, 0.0693], ["C", 0.8333, 0.3333, 0.0693], ["C", 0.0, 0.6667, 0.0693], ["C", 0.0, 0.1667, 0.0693], ["Si", 0.1667, 0.5, 0.111], ["Si", 0.3333, 0.8333, 0.111], ["Si", 0.1667, 1.0, 0.111], ["Si", 0.3333, 0.3333, 0.111], ["Si", 0.5, 0.6667, 0.111], ["Si", 0.5, 0.1667, 0.111], ["Si", 0.6667, 0.5, 0.111], ["Si", 0.8333, 0.8333, 0.111], ["Si", 0.6667, 1.0, 0.111], ["Si", 0.8333, 0.3333, 0.111], ["Si", 0.0, 0.6667, 0.111], ["Si", 0.0, 0.1667, 0.111], ["C", 0.1667, 0.6667, 0.1249], ["C", 0.3333, 0.0, 0.1249], ["C", 0.1667, 0.1667, 0.1249], ["C", 0.3333, 0.5, 0.1249], ["C", 0.5, 0.8333, 0.1249], ["C", 0.5, 0.3333, 0.1249], ["C", 0.6667, 0.6667, 0.1249], ["C", 0.8333, 0.0, 0.1249], ["C", 0.6667, 0.1667, 0.1249], ["C", 0.8333, 0.5, 0.1249], ["C", 0.0, 0.8333, 0.1249], ["C", 0.0, 0.3333, 0.1249], ["Si", 0.1667, 0.6667, 0.1666], ["Si", 0.3333, 0.0, 0.1666], ["Si", 0.1667, 0.1667, 0.1666], ["Si", 0.3333, 0.5, 0.1666], ["Si", 0.5, 0.8333, 0.1666], ["Si", 0.5, 0.3333, 0.1666], ["Si", 0.6667, 0.6667, 0.1666], ["Si", 0.8333, 0.0, 0.1666], ["Si", 0.6667, 0.1667, 0.1666], ["Si", 0.8333, 0.5, 0.1666], ["Si", 0.0, 0.8333, 0.1666], ["Si", 0.0, 0.3333, 0.1666], ["C", 1.0, 0.5, 0.1803], ["C", 0.1667, 0.8333, 0.1803], ["C", 0.0, 0.0, 0.1803], ["C", 0.1667, 0.3333, 0.1803], ["C", 0.3333, 0.6667, 0.1803], ["C", 0.3333, 0.1667, 0.1803], ["C", 0.5, 0.5, 0.1803], ["C", 0.6667, 0.8333, 0.1803], ["C", 0.5, 1.0, 0.1803], ["C", 0.6667, 0.3333, 0.1803], ["C", 0.8333, 0.6667, 0.1803], ["C", 0.8333, 0.1667, 0.1803], ["Si", 1.0, 0.5, 0.2221], ["Si", 0.1667, 0.8333, 0.2221], ["Si", 0.0, 0.0, 0.2221], ["Si", 0.1667, 0.3333, 0.2221], ["Si", 0.3333, 0.6667, 0.2221], ["Si", 0.3333, 0.1667, 0.2221], ["Si", 0.5, 0.5, 0.2221], ["Si", 0.6667, 0.8333, 0.2221], ["Si", 0.5, 1.0, 0.2221], ["Si", 0.6667, 0.3333, 0.2221], ["Si", 0.8333, 0.6667, 0.2221], ["Si", 0.8333, 0.1667, 0.2221], ["C", 0.1667, 0.6667, 0.236], ["C", 0.3333, 0.0, 0.236], ["C", 0.1667, 0.1667, 0.236], ["C", 0.3333, 0.5, 0.236], ["C", 0.5, 0.8333, 0.236], ["C", 0.5, 0.3333, 0.236], ["C", 0.6667, 0.6667, 0.236], ["C", 0.8333, 0.0, 0.236], ["C", 0.6667, 0.1667, 0.236], ["C", 0.8333, 0.5, 0.236], ["C", 0.0, 0.8333, 0.236], ["C", 0.0, 0.3333, 0.236], ["H", 0.1667, 0.6667, 0.2596], ["H", 0.3333, 0.0, 0.2596], ["H", 0.1667, 0.1667, 0.2596], ["H", 0.3333, 0.5, 0.2596], ["H", 0.5, 0.8333, 0.2596], ["H", 0.5, 0.3333, 0.2596], ["H", 0.6667, 0.6667, 0.2596], ["H", 0.8333, 0.0, 0.2596], ["H", 0.6667, 0.1667, 0.2596], ["H", 0.8333, 0.5, 0.2596], ["H", 0.0, 0.8333, 0.2596], ["H", 0.0, 0.3333, 0.2596], ["O", 0.6696, 0.0452, 0.7432], ["O", 0.333, 0.5255, 0.6924], ["O", 0.6436, 0.2854, 0.7478], ["O", 0.4969, 0.0173, 0.64], ["Mg", 0.5091, 0.0171, 0.8345], ["N", 0.8166, 0.6716, 0.6417], ["Al", 0.4389, 0.0973, 0.8965], ["O", 0.8811, 0.3508, 0.8633], ["O", 0.2639, 0.9367, 0.902], ["O", 0.1546, 0.5734, 0.8959], ["O", 0.996, 0.6755, 0.8627], ["Mg", 0.277, 0.4669, 0.8358], ["O", 0.6557, 0.347, 0.6413], ["Mg", 0.4648, 0.9115, 0.7599], ["Mg", 0.6546, 0.8782, 0.715], ["O", 0.2745, 0.838, 0.739], ["O", 0.6192, 0.5242, 0.751], ["Mg", 0.9952, 0.1554, 0.7909], ["Mg", 0.4902, 0.1791, 0.6679], ["Mg", 0.6582, 0.0158, 0.6647], ["O", 0.0217, 0.8513, 0.6882], ["Mg", 0.8214, 0.6061, 0.7745], ["O", 0.3729, 0.7943, 0.7959], ["O", 0.1592, 0.3402, 0.6427], ["O", 0.5001, 0.507, 0.6422], ["N", 0.9052, 0.2834, 0.7811], ["O", 0.6055, 0.482, 0.8574], ["N", 0.0796, 0.9868, 0.8639], ["O", 0.6268, 0.1694, 0.9064], ["Mg", 0.6686, 0.0071, 0.8935], ["Al", 0.1825, 0.1691, 0.7274], ["O", 0.1485, 0.1063, 0.8006], ["Al", 0.9408, 0.4176, 0.8099], ["O", 0.3623, 0.2716, 0.741], ["Mg", 0.173, 0.5167, 0.6638], ["Al", 0.9665, 0.5376, 0.7119], ["O", 0.6959, 0.0343, 0.8498], ["Al", 0.1335, 0.137, 0.8387], ["Mg", 0.14, 0.5133, 0.9373], ["O", 0.2904, 0.8494, 0.8494], ["Al", 0.6684, 0.5336, 0.6669], ["Al", 0.1429, 0.8581, 0.8713], ["O", 0.3614, 0.4746, 0.7958], ["O", 0.4849, 0.8433, 0.6883], ["Al", 0.0379, 0.5322, 0.8656], ["O", 0.3287, 0.6791, 0.6403], ["Mg", 0.7239, 0.8581, 0.8264], ["N", 0.9267, 0.3498, 0.7152], ["Al", 0.9989, 0.8456, 0.9487], ["O", 0.5235, 0.3727, 0.6913], ["Mg", 0.7016, 0.3474, 0.8809], ["O", 0.4922, 0.4652, 0.9664], ["Al", 0.1647, 0.8866, 0.7152], ["O", 0.158, 0.8337, 0.9628], ["Mg", 0.655, 0.15, 0.9475], ["O", 0.495, 0.1728, 0.8586], ["Mg", 0.8435, 0.7058, 0.7121], ["Mg", 0.3512, 0.7272, 0.8794], ["O", 0.8152, 0.0076, 0.6885], ["O", 0.9271, 0.8219, 0.9129], ["O", 0.0092, 0.0093, 0.6414], ["Mg", 0.7329, 0.6669, 0.9267], ["N", 0.1774, 0.3492, 0.9558], ["Al", 0.1284, 0.6991, 0.7599], ["O", 0.1666, 0.8514, 0.6398], ["Al", 0.1611, 0.0124, 0.6644], ["O", 0.1076, 0.246, 0.7516], ["Mg", 0.5006, 0.6865, 0.6647], ["Al", 0.3681, 0.4932, 0.9457], ["Mg", 0.5649, 0.5346, 0.7943], ["O", 0.1629, 0.1681, 0.6888], ["O", 0.1058, 0.767, 0.7943], ["Mg", 0.2201, 0.1758, 0.8928], ["Mg", 0.8135, 0.3423, 0.6646], ["O", 0.3195, 0.1667, 0.6419], ["Al", 0.6419, 0.2965, 0.7893], ["N", 0.0202, 0.012, 0.9622], ["O", 0.59, 0.1081, 0.7954], ["N", 0.5126, 0.5962, 0.9155], ["O", 0.298, 0.9994, 0.6877], ["Al", 0.7417, 0.1018, 0.7799], ["O", 0.0063, 0.1982, 0.8341], ["Al", 0.544, 0.3565, 0.7302], ["Mg", 0.8189, 0.8473, 0.6639], ["Mg", 0.3385, 0.8579, 0.6631], ["O", 0.4402, 0.6431, 0.8537], ["O", 0.661, 0.3254, 0.965], ["N", 0.8452, 0.6749, 0.9632], ["Mg", 0.8078, 0.6206, 0.8394], ["O", 0.6591, 0.8243, 0.9619], ["Mg", 0.31, 0.2813, 0.782], ["Al", 0.7325, 0.2142, 0.723], ["O", 0.1355, 0.6503, 0.6913], ["Al", 0.2185, 0.7331, 0.8186], ["O", 0.1273, 0.9932, 0.7406], ["O", 0.6576, 0.8469, 0.6394], ["Al", 0.9077, 0.9235, 0.8848], ["N", 0.1202, 0.5372, 0.8284], ["O", 0.4788, 0.7294, 0.7435], ["O", 0.9961, 0.5014, 0.6412], ["Al", 0.5611, 0.6144, 0.8749], ["O", 0.7272, 0.4817, 0.9126], ["N", 0.4819, 0.8667, 0.9096], ["Mg", 0.8362, 0.4984, 0.9472], ["O", 0.3935, 0.2185, 0.9136], ["O", 0.1595, 0.5503, 0.7551], ["O", 0.751, 0.7007, 0.8054], ["Al", 0.4614, 0.3114, 0.8438], ["Al", 0.5177, 0.7615, 0.9353], ["O", 0.7423, 0.7772, 0.867], ["O", 0.8357, 0.1835, 0.6416], ["O", 0.9957, 0.4952, 0.9638], ["Al", 0.8795, 0.1769, 0.861], ["Mg", 0.0889, 0.9294, 0.7806], ["O", 0.4915, 0.3126, 0.8038], ["Mg", 0.5049, 0.5797, 0.7215], ["O", 0.8286, 0.1653, 0.9636], ["N", 0.7947, 0.4578, 0.8066], ["N", 0.6672, 0.688, 0.6928], ["Mg", 0.3311, 0.3539, 0.6693], ["O", 0.8278, 0.5264, 0.6882], ["Mg", 0.9944, 0.6816, 0.66], ["N", 0.2905, 0.2945, 0.8541], ["O", 0.6532, 0.1798, 0.6885], ["N", 0.9681, 0.6673, 0.7403], ["Mg", 0.3482, 0.6213, 0.7758], ["Mg", 0.3259, 0.8627, 0.9376], ["Mg", 0.5458, 0.3704, 0.9346], ["Mg", 0.9852, 0.1593, 0.6678], ["O", 0.4808, 0.0007, 0.9653], ["N", 0.345, 0.6575, 0.9585], ["Mg", 0.3216, 0.6931, 0.7136], ["Al", 0.0283, 0.3581, 0.7486], ["O", 0.7983, 0.9858, 0.7923], ["Mg", 0.9755, 0.1468, 0.9401], ["N", 0.8975, 0.0903, 0.8958]]}, "structure_after_r2scan": {"lattice_angstrom": [[9.228, 5.328, 0.0], [-9.228, 5.328, 0.0], [0.0, 0.0, 45.351]], "sites_fractional": [["Si", 0.9974, 0.5004, 0.6042], ["Si", 0.1657, 0.8375, 0.6031], ["Si", 0.0008, 0.001, 0.6043], ["Si", 0.1646, 0.335, 0.6055], ["Si", 0.3322, 0.6703, 0.6039], ["Si", 0.3311, 0.1682, 0.6048], ["Si", 0.5005, 0.5031, 0.605], ["Si", 0.664, 0.8354, 0.6035], ["Si", 0.4994, 0.0046, 0.6038], ["Si", 0.6649, 0.3379, 0.6048], ["Si", 0.8284, 0.6677, 0.6052], ["Si", 0.8338, 0.1707, 0.6048], ["C", 0.1646, 0.6687, 0.5907], ["C", 0.3328, 0.0037, 0.5902], ["C", 0.1659, 0.1694, 0.5911], ["C", 0.3321, 0.5015, 0.5916], ["C", 0.498, 0.8367, 0.5901], ["C", 0.4975, 0.3349, 0.5912], ["C", 0.6632, 0.6682, 0.59], ["C", 0.834, 0.0029, 0.5912], ["C", 0.6671, 0.1707, 0.591], ["C", 0.8319, 0.5013, 0.5905], ["C", 0.9982, 0.8348, 0.5903], ["C", 0.0002, 0.3353, 0.5907], ["Si", 0.166, 0.6668, 0.5488], ["Si", 0.3333, 0.0008, 0.5487], ["Si", 0.1666, 0.1672, 0.5491], ["Si", 0.3332, 0.5, 0.5493], ["Si", 0.4995, 0.8337, 0.5487], ["Si", 0.4995, 0.3336, 0.5491], ["Si", 0.6658, 0.6665, 0.5489], ["Si", 0.8337, 0.0005, 0.5491], ["Si", 0.6671, 0.1676, 0.5491], ["Si", 0.833, 0.5, 0.5491], ["Si", 0.9993, 0.8333, 0.5489], ["Si", 0.0, 0.3335, 0.549], ["C", 0.1667, 0.5, 0.535], ["C", 0.3333, 0.8333, 0.535], ["C", 0.1667, 1.0, 0.535], ["C", 0.3333, 0.3333, 0.535], ["C", 0.5, 0.6667, 0.535], ["C", 0.5, 0.1667, 0.535], ["C", 0.6667, 0.5, 0.535], ["C", 0.8333, 0.8333, 0.535], ["C", 0.6667, 1.0, 0.535], ["C", 0.8333, 0.3333, 0.535], ["C", 0.0, 0.6667, 0.535], ["C", 0.0, 0.1667, 0.535], ["Si", 0.1667, 0.5, 0.4932], ["Si", 0.3333, 0.8333, 0.4932], ["Si", 0.1667, 1.0, 0.4932], ["Si", 0.3333, 0.3333, 0.4932], ["Si", 0.5, 0.6667, 0.4932], ["Si", 0.5, 0.1667, 0.4932], ["Si", 0.6667, 0.5, 0.4932], ["Si", 0.8333, 0.8333, 0.4932], ["Si", 0.6667, 1.0, 0.4932], ["Si", 0.8333, 0.3333, 0.4932], ["Si", 0.0, 0.6667, 0.4932], ["Si", 0.0, 0.1667, 0.4932], ["C", 0.1667, 0.6667, 0.4793], ["C", 0.3333, 0.0, 0.4793], ["C", 0.1667, 0.1667, 0.4793], ["C", 0.3333, 0.5, 0.4793], ["C", 0.5, 0.8333, 0.4793], ["C", 0.5, 0.3333, 0.4793], ["C", 0.6667, 0.6667, 0.4793], ["C", 0.8333, 0.0, 0.4793], ["C", 0.6667, 0.1667, 0.4793], ["C", 0.8333, 0.5, 0.4793], ["C", 0.0, 0.8333, 0.4793], ["C", 0.0, 0.3333, 0.4793], ["Si", 0.1667, 0.6667, 0.4377], ["Si", 0.3333, 0.0, 0.4377], ["Si", 0.1667, 0.1667, 0.4377], ["Si", 0.3333, 0.5, 0.4377], ["Si", 0.5, 0.8333, 0.4377], ["Si", 0.5, 0.3333, 0.4377], ["Si", 0.6667, 0.6667, 0.4377], ["Si", 0.8333, 0.0, 0.4377], ["Si", 0.6667, 0.1667, 0.4377], ["Si", 0.8333, 0.5, 0.4377], ["Si", 0.0, 0.8333, 0.4377], ["Si", 0.0, 0.3333, 0.4377], ["C", 1.0, 0.5, 0.424], ["C", 0.1667, 0.8333, 0.424], ["C", 0.0, 0.0, 0.424], ["C", 0.1667, 0.3333, 0.424], ["C", 0.3333, 0.6667, 0.424], ["C", 0.3333, 0.1667, 0.424], ["C", 0.5, 0.5, 0.424], ["C", 0.6667, 0.8333, 0.424], ["C", 0.5, 1.0, 0.424], ["C", 0.6667, 0.3333, 0.424], ["C", 0.8333, 0.6667, 0.424], ["C", 0.8333, 0.1667, 0.424], ["Si", 1.0, 0.5, 0.3822], ["Si", 0.1667, 0.8333, 0.3822], ["Si", 0.0, 0.0, 0.3822], ["Si", 0.1667, 0.3333, 0.3822], ["Si", 0.3333, 0.6667, 0.3822], ["Si", 0.3333, 0.1667, 0.3822], ["Si", 0.5, 0.5, 0.3822], ["Si", 0.6667, 0.8333, 0.3822], ["Si", 0.5, 1.0, 0.3822], ["Si", 0.6667, 0.3333, 0.3822], ["Si", 0.8333, 0.6667, 0.3822], ["Si", 0.8333, 0.1667, 0.3822], ["C", 0.1667, 0.6667, 0.3683], ["C", 0.3333, 0.0, 0.3683], ["C", 0.1667, 0.1667, 0.3683], ["C", 0.3333, 0.5, 0.3683], ["C", 0.5, 0.8333, 0.3683], ["C", 0.5, 0.3333, 0.3683], ["C", 0.6667, 0.6667, 0.3683], ["C", 0.8333, 0.0, 0.3683], ["C", 0.6667, 0.1667, 0.3683], ["C", 0.8333, 0.5, 0.3683], ["C", 0.0, 0.8333, 0.3683], ["C", 0.0, 0.3333, 0.3683], ["H", 0.1667, 0.6667, 0.3447], ["H", 0.3333, 0.0, 0.3447], ["H", 0.1667, 0.1667, 0.3447], ["H", 0.3333, 0.5, 0.3447], ["H", 0.5, 0.8333, 0.3447], ["H", 0.5, 0.3333, 0.3447], ["H", 0.6667, 0.6667, 0.3447], ["H", 0.8333, 0.0, 0.3447], ["H", 0.6667, 0.1667, 0.3447], ["H", 0.8333, 0.5, 0.3447], ["H", 0.0, 0.8333, 0.3447], ["H", 0.0, 0.3333, 0.3447], ["Si", 0.0005, 0.497, 0.9998], ["Si", 0.1608, 0.8282, 0.9999], ["Si", 0.0037, 0.0003, 0.9983], ["Si", 0.171, 0.3366, 0.9949], ["Si", 0.3373, 0.6657, 0.997], ["Si", 0.3305, 0.1635, 0.0077], ["Si", 0.5018, 0.4952, 0.0015], ["Si", 0.6673, 0.8324, 0.9978], ["Si", 0.4976, 0.9964, 0.0005], ["Si", 0.6685, 0.3287, 0.0016], ["Si", 0.8333, 0.6666, 0.9999], ["Si", 0.8373, 0.164, 0.9994], ["C", 0.1693, 0.6651, 0.0125], ["C", 0.3301, 0.9957, 0.014], ["C", 0.1676, 0.1707, 0.0132], ["C", 0.3349, 0.4989, 0.0125], ["C", 0.5002, 0.8315, 0.013], ["C", 0.5014, 0.3289, 0.0149], ["C", 0.6654, 0.665, 0.0135], ["C", 0.8343, 0.9971, 0.013], ["C", 0.6674, 0.1622, 0.0138], ["C", 0.8336, 0.4975, 0.0141], ["C", 0.0005, 0.8328, 0.0145], ["C", 0.0037, 0.3318, 0.0126], ["Si", 0.1671, 0.6661, 0.0548], ["Si", 0.3322, 0.9985, 0.0564], ["Si", 0.166, 0.168, 0.0557], ["Si", 0.3328, 0.5002, 0.0546], ["Si", 0.5003, 0.8324, 0.0548], ["Si", 0.5005, 0.333, 0.0568], ["Si", 0.6665, 0.6674, 0.0551], ["Si", 0.8329, 0.9987, 0.0547], ["Si", 0.6677, 0.1656, 0.0555], ["Si", 0.834, 0.4997, 0.0554], ["Si", 0.9996, 0.833, 0.0554], ["Si", 0.0014, 0.3331, 0.0546], ["C", 0.1667, 0.5, 0.0693], ["C", 0.3333, 0.8333, 0.0693], ["C", 0.1667, 1.0, 0.0693], ["C", 0.3333, 0.3333, 0.0693], ["C", 0.5, 0.6667, 0.0693], ["C", 0.5, 0.1667, 0.0693], ["C", 0.6667, 0.5, 0.0693], ["C", 0.8333, 0.8333, 0.0693], ["C", 0.6667, 1.0, 0.0693], ["C", 0.8333, 0.3333, 0.0693], ["C", 0.0, 0.6667, 0.0693], ["C", 0.0, 0.1667, 0.0693], ["Si", 0.1667, 0.5, 0.111], ["Si", 0.3333, 0.8333, 0.111], ["Si", 0.1667, 1.0, 0.111], ["Si", 0.3333, 0.3333, 0.111], ["Si", 0.5, 0.6667, 0.111], ["Si", 0.5, 0.1667, 0.111], ["Si", 0.6667, 0.5, 0.111], ["Si", 0.8333, 0.8333, 0.111], ["Si", 0.6667, 1.0, 0.111], ["Si", 0.8333, 0.3333, 0.111], ["Si", 0.0, 0.6667, 0.111], ["Si", 0.0, 0.1667, 0.111], ["C", 0.1667, 0.6667, 0.1249], ["C", 0.3333, 0.0, 0.1249], ["C", 0.1667, 0.1667, 0.1249], ["C", 0.3333, 0.5, 0.1249], ["C", 0.5, 0.8333, 0.1249], ["C", 0.5, 0.3333, 0.1249], ["C", 0.6667, 0.6667, 0.1249], ["C", 0.8333, 0.0, 0.1249], ["C", 0.6667, 0.1667, 0.1249], ["C", 0.8333, 0.5, 0.1249], ["C", 0.0, 0.8333, 0.1249], ["C", 0.0, 0.3333, 0.1249], ["Si", 0.1667, 0.6667, 0.1666], ["Si", 0.3333, 0.0, 0.1666], ["Si", 0.1667, 0.1667, 0.1666], ["Si", 0.3333, 0.5, 0.1666], ["Si", 0.5, 0.8333, 0.1666], ["Si", 0.5, 0.3333, 0.1666], ["Si", 0.6667, 0.6667, 0.1666], ["Si", 0.8333, 0.0, 0.1666], ["Si", 0.6667, 0.1667, 0.1666], ["Si", 0.8333, 0.5, 0.1666], ["Si", 0.0, 0.8333, 0.1666], ["Si", 0.0, 0.3333, 0.1666], ["C", 1.0, 0.5, 0.1803], ["C", 0.1667, 0.8333, 0.1803], ["C", 0.0, 0.0, 0.1803], ["C", 0.1667, 0.3333, 0.1803], ["C", 0.3333, 0.6667, 0.1803], ["C", 0.3333, 0.1667, 0.1803], ["C", 0.5, 0.5, 0.1803], ["C", 0.6667, 0.8333, 0.1803], ["C", 0.5, 1.0, 0.1803], ["C", 0.6667, 0.3333, 0.1803], ["C", 0.8333, 0.6667, 0.1803], ["C", 0.8333, 0.1667, 0.1803], ["Si", 1.0, 0.5, 0.2221], ["Si", 0.1667, 0.8333, 0.2221], ["Si", 0.0, 0.0, 0.2221], ["Si", 0.1667, 0.3333, 0.2221], ["Si", 0.3333, 0.6667, 0.2221], ["Si", 0.3333, 0.1667, 0.2221], ["Si", 0.5, 0.5, 0.2221], ["Si", 0.6667, 0.8333, 0.2221], ["Si", 0.5, 1.0, 0.2221], ["Si", 0.6667, 0.3333, 0.2221], ["Si", 0.8333, 0.6667, 0.2221], ["Si", 0.8333, 0.1667, 0.2221], ["C", 0.1667, 0.6667, 0.236], ["C", 0.3333, 0.0, 0.236], ["C", 0.1667, 0.1667, 0.236], ["C", 0.3333, 0.5, 0.236], ["C", 0.5, 0.8333, 0.236], ["C", 0.5, 0.3333, 0.236], ["C", 0.6667, 0.6667, 0.236], ["C", 0.8333, 0.0, 0.236], ["C", 0.6667, 0.1667, 0.236], ["C", 0.8333, 0.5, 0.236], ["C", 0.0, 0.8333, 0.236], ["C", 0.0, 0.3333, 0.236], ["H", 0.1667, 0.6667, 0.2596], ["H", 0.3333, 0.0, 0.2596], ["H", 0.1667, 0.1667, 0.2596], ["H", 0.3333, 0.5, 0.2596], ["H", 0.5, 0.8333, 0.2596], ["H", 0.5, 0.3333, 0.2596], ["H", 0.6667, 0.6667, 0.2596], ["H", 0.8333, 0.0, 0.2596], ["H", 0.6667, 0.1667, 0.2596], ["H", 0.8333, 0.5, 0.2596], ["H", 0.0, 0.8333, 0.2596], ["H", 0.0, 0.3333, 0.2596], ["O", 0.6796, 0.0331, 0.7423], ["O", 0.3367, 0.5172, 0.6922], ["O", 0.6523, 0.2737, 0.7472], ["O", 0.4983, 0.0112, 0.64], ["Mg", 0.5199, 0.9956, 0.833], ["N", 0.8196, 0.6662, 0.6417], ["Al", 0.4636, 0.0606, 0.8971], ["O", 0.8877, 0.3356, 0.8634], ["O", 0.2577, 0.9275, 0.9006], ["O", 0.1605, 0.5571, 0.8955], ["O", 0.996, 0.6515, 0.8627], ["Mg", 0.2783, 0.4397, 0.8367], ["O", 0.6583, 0.3431, 0.6413], ["Mg", 0.4733, 0.8994, 0.76], ["Mg", 0.6601, 0.8667, 0.7144], ["O", 0.281, 0.8278, 0.739], ["O", 0.6173, 0.5058, 0.7517], ["Mg", 0.0118, 0.1515, 0.7908], ["Mg", 0.4938, 0.1728, 0.6675], ["Mg", 0.6609, 0.009, 0.6646], ["O", 0.0273, 0.8438, 0.6881], ["Mg", 0.8209, 0.5878, 0.7733], ["O", 0.3901, 0.785, 0.7972], ["O", 0.1614, 0.3351, 0.6426], ["O", 0.5023, 0.5022, 0.6421], ["N", 0.9149, 0.2708, 0.7798], ["O", 0.6099, 0.466, 0.8566], ["N", 0.0744, 0.9576, 0.8609], ["O", 0.6585, 0.1611, 0.9059], ["Mg", 0.6843, 0.9938, 0.893], ["Al", 0.1883, 0.1547, 0.7272], ["O", 0.1579, 0.0945, 0.8006], ["Al", 0.9507, 0.4063, 0.8082], ["O", 0.368, 0.2458, 0.7409], ["Mg", 0.1758, 0.5105, 0.6638], ["Al", 0.9707, 0.5286, 0.7116], ["O", 0.7081, 0.017, 0.8487], ["Al", 0.1405, 0.1204, 0.8392], ["Mg", 0.1386, 0.506, 0.9374], ["O", 0.2929, 0.8271, 0.8501], ["Al", 0.6726, 0.5273, 0.6668], ["Al", 0.1417, 0.834, 0.8699], ["O", 0.3656, 0.4544, 0.7962], ["O", 0.4886, 0.8352, 0.6884], ["Al", 0.0447, 0.5138, 0.8647], ["O", 0.3304, 0.6737, 0.6403], ["Mg", 0.7422, 0.8488, 0.8256], ["N", 0.9355, 0.3415, 0.7141], ["Al", 0.9964, 0.8404, 0.949], ["O", 0.5274, 0.367, 0.6915], ["Mg", 0.7092, 0.3343, 0.8824], ["O", 0.494, 0.4645, 0.9656], ["Al", 0.1704, 0.8763, 0.7152], ["O", 0.1545, 0.8294, 0.9632], ["Mg", 0.6623, 0.1485, 0.9477], ["O", 0.5073, 0.1487, 0.8589], ["Mg", 0.8514, 0.7011, 0.7118], ["Mg", 0.3563, 0.708, 0.8795], ["O", 0.8187, 0.001, 0.6881], ["O", 0.9307, 0.8103, 0.9128], ["O", 0.0122, 0.0039, 0.6414], ["Mg", 0.7299, 0.6615, 0.9264], ["N", 0.1828, 0.3509, 0.956], ["Al", 0.134, 0.6888, 0.7596], ["O", 0.1697, 0.8478, 0.6398], ["Al", 0.1647, 0.0055, 0.6643], ["O", 0.1205, 0.2396, 0.7507], ["Mg", 0.5031, 0.6789, 0.6645], ["Al", 0.3717, 0.4971, 0.9453], ["Mg", 0.5696, 0.5143, 0.7963], ["O", 0.1671, 0.1589, 0.6887], ["O", 0.1218, 0.7591, 0.7943], ["Mg", 0.2444, 0.1215, 0.8923], ["Mg", 0.8163, 0.3367, 0.6641], ["O", 0.3224, 0.1621, 0.6419], ["Al", 0.6504, 0.2793, 0.7886], ["N", 0.0233, 0.0097, 0.962], ["O", 0.602, 0.092, 0.7943], ["N", 0.5116, 0.604, 0.9146], ["O", 0.3024, 0.9924, 0.6878], ["Al", 0.755, 0.0873, 0.7787], ["O", 0.022, 0.1927, 0.8343], ["Al", 0.5488, 0.3417, 0.7301], ["Mg", 0.8224, 0.8416, 0.6635], ["Mg", 0.3415, 0.8503, 0.6633], ["O", 0.4403, 0.6218, 0.8532], ["O", 0.6648, 0.3223, 0.9652], ["N", 0.8412, 0.672, 0.9632], ["Mg", 0.8143, 0.5991, 0.8384], ["O", 0.6565, 0.8282, 0.9615], ["Mg", 0.3218, 0.2636, 0.7819], ["Al", 0.7407, 0.2025, 0.7223], ["O", 0.1409, 0.6454, 0.6914], ["Al", 0.2298, 0.7178, 0.8184], ["O", 0.1262, 0.9774, 0.7407], ["O", 0.6591, 0.8407, 0.6394], ["Al", 0.9134, 0.9089, 0.884], ["N", 0.128, 0.5212, 0.8275], ["O", 0.4834, 0.7163, 0.7437], ["O", 0.9992, 0.4975, 0.6409], ["Al", 0.5657, 0.6002, 0.8741], ["O", 0.7215, 0.473, 0.9129], ["N", 0.4793, 0.8764, 0.908], ["Mg", 0.8356, 0.4971, 0.9472], ["O", 0.4206, 0.1869, 0.915], ["O", 0.1664, 0.5407, 0.7555], ["O", 0.758, 0.6856, 0.8053], ["Al", 0.4705, 0.287, 0.8445], ["Al", 0.5156, 0.7678, 0.9349], ["O", 0.7435, 0.7637, 0.8672], ["O", 0.8372, 0.1779, 0.6413], ["O", 0.9963, 0.4952, 0.9636], ["Al", 0.8896, 0.1648, 0.8606], ["Mg", 0.0875, 0.9136, 0.7812], ["O", 0.4999, 0.2918, 0.8042], ["Mg", 0.5108, 0.5681, 0.7213], ["O", 0.8363, 0.1644, 0.9633], ["N", 0.8025, 0.4431, 0.8054], ["N", 0.6727, 0.6818, 0.6929], ["Mg", 0.3334, 0.3461, 0.6688], ["O", 0.8333, 0.5195, 0.6879], ["Mg", 0.9981, 0.6755, 0.6598], ["N", 0.3004, 0.2675, 0.8559], ["O", 0.6573, 0.1736, 0.6883], ["N", 0.9728, 0.6568, 0.7403], ["Mg", 0.356, 0.6066, 0.7768], ["Mg", 0.3178, 0.859, 0.9385], ["Mg", 0.5436, 0.3554, 0.9357], ["Mg", 0.9888, 0.1538, 0.6678], ["O", 0.4834, 0.9975, 0.9648], ["N", 0.3449, 0.6602, 0.958], ["Mg", 0.3278, 0.684, 0.7139], ["Al", 0.0379, 0.3485, 0.7475], ["O", 0.8171, 0.975, 0.7912], ["Mg", 0.9838, 0.1446, 0.9387], ["N", 0.9049, 0.0743, 0.8949]]}, "definitions": "The barrier for holes is the channel's valence edge less the insulator's, and that for electrons is the insulator's conduction edge less the channel's. By our own rule, the glass's valence edge passes over one filled level for every 20 anions, which in oxides usually puts it 0.2 to 0.7 eV under the highest, and with nitrogen can put it further. Its conduction edge passes over up to as many empty levels that are spread over fewer than ten atoms.", "run_times": ["r²SCAN and HSE06 on the channel's crystal (8 atoms): 8 s on 16 vCPUs (Intel Xeon).", "melt, quench and vibrations of the glass with PET-MAD, 6 runs (136 atoms): 2,741 to 2,899 s each on 4 vCPUs (AMD EPYC).", "r²SCAN relaxation of the glass in the DFT code, 6 runs (136 atoms): 230 to 442 s each on 16 vCPUs (Intel Xeon).", "levels of the glass in the DFT code, once with HSE06 and twice with dielectric-dependent PBE0, 6 runs (136 atoms): 457 to 921 s each on 16 vCPUs (Intel Xeon).", "melt and quench of the insulator on the channel with PET-MAD, 10 runs (304 atoms): 1,150 to 2,002 s each on 16 vCPUs (AMD EPYC).", "r²SCAN relaxation of the stack in the DFT code, 10 runs (400 atoms): 253 to 696 s each on 16 vCPUs (Intel Xeon)."]}